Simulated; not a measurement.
{"formula": "LaY2Au2Zn2Si4", "space_group": "Immm", "property": "orbital make-up of the electronic states", "method": {"name": "r²SCAN, with Löwdin's projections of the states", "program": "our DFT code", "known_error": "In our tests on 61 crystals, our DFT code and VASP agreed within 0.05 eV on a centre and 1 point on a share nine times in ten, but another choice of orbitals often changes a share by 10 to 60% of itself, and typically moves a centre by 0.1 eV, or by 0.3 for an early metal's d and 0.7 for a metal's p."}, "notes": ["Our DFT code projects the states on free atoms' orbitals, made orthogonal by Löwdin's method, and our own script averages over energy, so counts and shares are approximate.", "A shell's centre is the mean energy of the middle 80% of its filled states, over all its element's atoms, and its marks are the means around their 10% and 90% points. Its count includes its share of the bonds, so a formally empty shell has one too.", "In our tests against measurement (in arXiv:1505.05245 and arXiv:2007.11150), r²SCAN put the d states of Zn and Cd 1.6 to 3.2 eV too high.", "Energies are from the Fermi level, and states are counted down to −12 eV, or −17 for La 5d, Y 4d, Zn 3d and Si 3p. A shell may have gaps between its marks, so its centre is a mean and needn't be a level. Weight in a distant band can pull a mark far out, and the centre too.", "Densities of states are of both spins, and are converged to about 5%, except beside narrow peaks and in dips. Those at the Fermi level are averaged over about 0.1 eV, so beside a steep edge they take in its tail.", "The rest of the states lies in shells that aren't named, such as most elements' outer s, or in no orbital, as between the atoms. Most metals' empty p shells aren't projected on, so their neighbours' counts and shares take in part of that weight.", "The d shells of La and Y are wide enough to take in part of the neighbours' states, so their weight in the filled states and at the Fermi level can be too high.", "The f shell of La is empty in the free atom, so its count is mixed in from other states, and its weight in the filled states and at the Fermi level depends much on the projection.", "These states are calculated without spin–orbit coupling, which would split Au 5d."], "values": {"filled_shells": {"La 5d": {"electrons_per_atom": 2.5, "centre_eV": -2.41, "lower_mark_eV": -7.7, "upper_mark_eV": -0.4}, "La 4f": {"electrons_per_atom": 0.2, "centre_eV": -1.99, "lower_mark_eV": -6.1, "upper_mark_eV": -0.3}, "Y 4d": {"electrons_per_atom": 2.3, "centre_eV": -2.41, "lower_mark_eV": -7.6, "upper_mark_eV": -0.3}, "Au 5d": {"electrons_per_atom": 9.6, "centre_eV": -5.68, "lower_mark_eV": -7.3, "upper_mark_eV": -3.5}, "Zn 3d": {"electrons_per_atom": 9.9, "centre_eV": -7.83, "lower_mark_eV": -8.2, "upper_mark_eV": -7.4}, "Si 3p": {"electrons_per_atom": 3.3, "centre_eV": -3.36, "lower_mark_eV": -7.2, "upper_mark_eV": -1.0}}, "states_at_the_fermi_level_per_eV_per_atom": 0.32, "mean_states_per_eV_per_atom_in_ranges_from_the_fermi_level": {"−1.5 to 0 eV": 0.44, "−0.3 to 0 eV": 0.33, "0 to 0.3 eV": 0.3, "0 to 1.5 eV": 0.32}, "shares_at_the_fermi_level_percent": {"Y 4d": 35, "Si 3p": 21, "La 5d": 20, "Au 5d": 6, "La 4f": 2, "Zn 3d": 1, "the rest": 16}, "states_at_the_fermi_level_per_eV_per_atom_of_its_element": {"La 5d": 0.7, "La 4f": 0.061, "Y 4d": 0.61, "Au 5d": 0.098, "Zn 3d": 0.015, "Si 3p": 0.19}}, "structure": {"cell": {"a": 4.182, "b": 4.241, "c": 24.492}, "sites": [["La", "2a", 0, 0, 0], ["Y", "4j", 0.5, 0, 0.1466], ["Au", "4i", 0, 0, 0.2514], ["Zn", "4j", 0.5, 0, 0.404], ["Si", "4i", 0, 0, 0.451], ["Si", "4j", 0.5, 0, 0.3095]], "relaxed_in": "r²SCAN", "starting_structure": "a calculated one from the Open Quantum Materials Database"}, "ground_state": {"method": "r²SCAN", "program": "our DFT code", "energy_above_hull_meV_per_atom": 86, "magnetic_order": "none"}, "notes_on_the_results": {"notes": ["Within 1.5 eV of the Fermi level the density of states, per eV and atom and averaged over about 0.1 eV, is highest (0.75) at +1.45 eV. Within 1.5 eV of the Fermi level it is lowest (0.19) at +0.95 eV."]}, "run_times": {"this_property": ["Our DFT code, r²SCAN single point with density of states (11 atoms, 9×9×9 k-mesh, 16×16×16 k-mesh for the density of states): 50 s on 16 vCPUs (AMD EPYC)."]}}